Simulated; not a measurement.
{"formula": "Ca2Ru2O7", "space_group": "Fd-3m", "property": "phonon spectrum", "method": {"name": "harmonic phonons by finite displacements in r²SCAN", "program": "The DFT code for the forces and phonopy 4.13 for the interpolation, with our own scripts for the force constants and sums", "known_error": "In our tests of r²SCAN on magnetic insulators, mostly with a U, the highest optical frequency at Γ, without any longitudinal shift, was typically 1% from the measured one and at worst 35% (17 crystals), and the entropy, which lacks the spins' part, up to 22% too low (4)."}, "notes": ["The force constants are from frozen waves at 4 distinct wavevectors, on a superlattice that is at least 14 Å across.", "Its magnetic state has less symmetry than its space group, as has any distortion that comes with it, which can split modes, and where it makes two kinds of one named point, the softer is listed.", "The sums over the modes are given whether or not the crystal survives to each temperature, and leave out anharmonicity, thermal expansion and the spins' part.", "An instability between the calculated wavevectors could be missed, as could a weak one to a uniform strain.", "The Debye temperature is that of a Debye spectrum with the same mean frequency, and can lie far from the usual one, which rests on the sound waves.", "The dispersion's lines are in the reciprocal axes of the conventional cell, and run from Γ up to the wave that doubles the primitive cell. A point with * is interpolated, which is least sure for the lowest branches, and can make a real mode imaginary. The moments make some equivalent directions unlike. Each line is only one of those, and its indices don't say which. Without the LO–TO splitting, its longitudinal modes may be too low at ζ = 0, and any interpolated point is less sure.", "The remaining notes are on the crystal's structure and ground state.", "A real form can lie above another if it is made at high pressure or temperature. DFT can also misrank two forms, as r²SCAN puts rutile above anatase, and hcp Co above bcc.", "r²SCAN can choose the wrong magnetic order, or give one to a crystal that really has none."], "caution": "Some of these results are doubtful; see the notes after them.", "values": {"has_imaginary_modes": false, "highest_frequency_cm-1": 777, "optical_frequencies_at_gamma_cm-1": [115, 115, 115, 119, 132, 132, 138, 140, 140, 147, 147, 170, 189, 189, 189, 212, 215, 215, 215, 232, 244, 244, 256, 273, 273, 286, 286, 296, 297, 306, 354, 363, 366, 368, 369, 369, 386, 386, 399, 413, 419, 419, 422, 427, 427, 448, 462, 477, 486, 486, 494, 497, 512, 512, 570, 574, 574, 627, 638, 638, 761, 764, 764], "frequencies_at_zone_boundary_cm-1": {"L": [84, 88, 104, 105, 122, 125, 138, 140, 144, 147, 156, 166, 169, 170, 183, 184, 191, 196, 204, 207, 220, 227, 229, 240, 247, 257, 265, 276, 279, 296, 297, 311, 317, 327, 329, 370, 374, 374, 383, 389, 390, 394, 406, 408, 427, 427, 428, 439, 450, 456, 479, 481, 490, 494, 497, 516, 570, 579, 591, 621, 629, 640, 682, 753, 766, 769], "X": [88, 102, 118, 123, 126, 128, 128, 129, 159, 159, 166, 177, 180, 180, 190, 190, 191, 192, 192, 198, 219, 220, 230, 230, 259, 259, 274, 280, 280, 288, 298, 298, 311, 328, 344, 371, 373, 373, 374, 384, 387, 387, 412, 416, 416, 418, 419, 452, 452, 452, 468, 473, 492, 492, 508, 518, 570, 583, 583, 606, 631, 648, 720, 720, 766, 776]}, "dispersion_cm-1": {"(ζ, 0, 0)": {"ζ = 0": [0, 0, 0, 115, 115, 115, 119, 132, 132, 138, 140, 140, 147, 147, 170, 189, 189, 189, 212, 215, 215, 215, 232, 244, 244, 256, 273, 273, 286, 286, 296, 297, 306, 354, 363, 366, 368, 369, 369, 386, 386, 399, 413, 419, 419, 422, 427, 427, 448, 462, 477, 486, 486, 495, 497, 512, 512, 570, 574, 574, 627, 638, 638, 761, 764, 764], "ζ = 1/2*": [68, 69, 116, 118, 119, 121, 133, 135, 135, 142, 145, 149, 155, 163, 174, 183, 187, 201, 209, 212, 222, 223, 225, 236, 248, 266, 271, 276, 281, 292, 293, 307, 321, 335, 341, 356, 370, 371, 381, 385, 394, 395, 408, 418, 422, 422, 434, 434, 456, 457, 474, 483, 489, 501, 511, 512, 566, 577, 590, 590, 626, 638, 640, 766, 768, 769], "ζ = 1": [90, 96, 117, 118, 126, 129, 130, 131, 153, 164, 165, 171, 175, 177, 190, 191, 194, 200, 205, 205, 215, 220, 228, 235, 244, 258, 277, 282, 283, 291, 302, 306, 307, 313, 342, 350, 372, 376, 383, 387, 387, 388, 409, 416, 421, 424, 429, 437, 459, 462, 473, 488, 496, 501, 508, 513, 579, 583, 616, 617, 625, 637, 718, 729, 767, 774]}, "(ζ, ζ, 0)": {"ζ = 0": [0, 0, 0, 115, 115, 115, 119, 132, 132, 138, 140, 140, 147, 147, 170, 189, 189, 189, 212, 215, 215, 215, 232, 244, 244, 256, 273, 273, 286, 286, 296, 297, 306, 354, 363, 366, 368, 369, 369, 386, 386, 399, 413, 419, 419, 422, 427, 427, 448, 462, 477, 486, 486, 495, 497, 512, 512, 570, 574, 574, 627, 638, 638, 761, 764, 764], "ζ = 1/2*": [79, 98, 112, 118, 124, 128, 132, 139, 145, 148, 155, 155, 157, 170, 178, 186, 189, 201, 202, 206, 217, 224, 233, 234, 260, 262, 275, 275, 277, 298, 298, 310, 319, 329, 329, 360, 372, 378, 383, 385, 392, 393, 400, 411, 422, 429, 433, 439, 448, 453, 474, 483, 491, 503, 509, 509, 572, 578, 587, 620, 634, 639, 665, 758, 768, 771], "ζ = 1": [88, 102, 118, 123, 126, 128, 128, 129, 159, 159, 166, 177, 180, 180, 190, 190, 191, 192, 192, 198, 219, 220, 230, 230, 259, 259, 274, 280, 280, 288, 298, 298, 311, 328, 344, 371, 373, 373, 374, 384, 387, 387, 412, 416, 416, 418, 419, 452, 452, 452, 468, 473, 492, 492, 508, 518, 570, 583, 583, 606, 631, 648, 720, 720, 766, 776]}, "(ζ, ζ, ζ)": {"ζ = 0": [0, 0, 0, 115, 115, 115, 119, 132, 132, 138, 140, 140, 147, 147, 170, 189, 189, 189, 212, 215, 215, 215, 232, 244, 244, 256, 273, 273, 286, 286, 296, 297, 306, 354, 363, 366, 368, 369, 369, 386, 386, 399, 413, 419, 419, 422, 427, 427, 448, 462, 477, 486, 486, 495, 497, 512, 512, 570, 574, 574, 627, 638, 638, 761, 764, 764], "ζ = 1/4*": [54, 54, 108, 113, 117, 119, 132, 135, 136, 140, 141, 150, 154, 157, 176, 181, 194, 201, 208, 211, 213, 221, 231, 239, 252, 257, 268, 276, 282, 290, 296, 304, 315, 338, 348, 366, 371, 375, 379, 384, 393, 395, 408, 416, 423, 423, 429, 431, 451, 458, 478, 482, 490, 498, 499, 513, 557, 572, 580, 589, 630, 636, 641, 764, 766, 769], "ζ = 1/2": [84, 88, 104, 105, 122, 125, 138, 140, 144, 147, 156, 166, 169, 170, 183, 184, 191, 196, 204, 207, 220, 227, 229, 240, 247, 257, 265, 276, 279, 296, 297, 311, 317, 327, 329, 370, 374, 374, 383, 389, 390, 394, 406, 408, 427, 427, 428, 439, 450, 456, 479, 481, 490, 494, 497, 516, 570, 579, 591, 621, 629, 640, 682, 753, 766, 769]}}, "density_of_states": {"bin_width_cm-1": 40, "percent_of_modes": [0, 1, 5, 11, 10, 9, 6, 8, 4, 10, 9, 5, 7, 0, 5, 4, 1, 1, 1, 3]}, "mean_frequency_cm-1": 345, "mean_frequency_by_element_cm-1": {"Ca": 196, "Ru": 248, "O": 416}, "debye_temperature_of_the_mean_frequency_K": 663, "widest_gap_cm-1": 0, "zero_point_energy_meV_per_atom": 64.3, "vibrational_free_energy_meV_per_atom": {"50 K": 64, "100 K": 63, "200 K": 55, "298 K": 39, "600 K": -47, "1000 K": -216}, "vibrational_entropy_J_per_K_mol_atoms": {"50 K": 0.8, "100 K": 4.1, "200 K": 12.1, "298 K": 19.1, "600 K": 34.2, "1000 K": 46.4}, "isochoric_heat_capacity_J_per_K_mol_atoms": {"50 K": 2.3, "100 K": 7.7, "200 K": 15.5, "298 K": 19.4, "600 K": 23.3, "1000 K": 24.3}, "isochoric_specific_heat_at_298_K_J_per_g_K": 0.543, "mean_on_site_force_constant_N_per_m": {"Ca": 114, "Ru": 464, "O": 190}, "rms_displacement_along_one_axis_at_298_K_Å": {"Ca": 0.09, "Ru": 0.054, "O": 0.079}, "rms_displacement_along_one_axis_at_0_K_Å": {"Ca": 0.051, "Ru": 0.03, "O": 0.056}}, "structure": {"origin_choice": 2, "cell": {"a": 10.196}, "sites": [["Ca", "16c", 0, 0, 0], ["Ru", "16d", 0.5, 0.5, 0.5], ["O", "8a", 0.125, 0.125, 0.125], ["O", "48f", 0.4311, 0.125, 0.125]], "relaxed_in": "r²SCAN", "starting_structure": "a calculated one from the Materials Project"}, "ground_state": {"method": "r²SCAN", "program": "dft", "energy_above_hull_meV_per_atom": 9, "magnetic_order": "antiferromagnetic"}, "notes_on_the_results": {"notes": ["With so small a gap the electrons are smeared by 0.15 eV, as a metal's are, which can put some of them across it.", "The band gap in r²SCAN is too small for Born charges, so the LO–TO splitting is left out near Γ, and the top of each band of modes may be too low. So may the highest frequency, and any gap between the bands may be too wide or not be real.", "The zone's boundary is listed only where a wave doubles the cell. The softest mode there has 70% of its kinetic energy on Ru, 18% on O and 12% on Ca, and moves the atoms mostly across the wavevector.", "The spectrum has no gap wider than 6 cm⁻¹.", "The forces are those of its calculated antiferromagnetic order at 0 K.", "The remaining notes are on the crystal's structure and ground state.", "The crystal lies 9 meV per atom above another structure of this formula, one built by analogy with a form of Ca₂Os₂O₇, in space group Ima2.", "In its magnetic order, a distortion shifts atoms by up to 0.05 Å, which is averaged out in the structure that is given.", "Without a U, the gap in r²SCAN of a compound with moments on an open d shell can be several times too narrow.", "The ground state leaves out spin–orbit coupling, which is strong on Ru, and can change or remove the moments, and with them the order and any gap."]}, "run_times": {"this_property": ["r²SCAN single point, 83 runs (spin-polarised): from 82 s (44 atoms, 108 k-points) to 41 min (88 atoms, 54 k-points) on 16 vCPUs, summing to 14 h.", "phonopy, phonon spectrum and thermal properties from given force constants (22 atoms): 2 s on 4 vCPUs (AMD EPYC).", "phonopy, phonon density of states from given force constants (22 atoms): 2 s on 4 vCPUs (AMD EPYC).", "phonopy, phonon dispersion from given force constants (22 atoms): 2 s on 4 vCPUs (AMD EPYC).", "Together these used 231 vCPU-hours."]}}